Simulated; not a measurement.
{"formula": "CsInCl2", "space_group": "C2/m", "property": "spin–orbit splittings at the band edges", "method": {"name": "r²SCAN with spin–orbit coupling", "program": "dft", "known_error": "In our tests on 11 semiconductors with no atom heavier than tellurium, r²SCAN's split-off energies were typically 5% under the measured ones (in Carrier and Wei, arXiv:cond-mat/0403409), while its gaps are usually too narrow, and its spin splittings have had only one test against measurement (Sakano et al., arXiv:1205.3005)."}, "notes": ["The bands, and so the gap, were made self-consistent with spin–orbit coupling, with no atom moved.", "The crystal has an inversion, which with time reversal keeps every level twofold, so no band's spins are split.", "Coordinates of k are in the reciprocal axes of the conventional cell.", "The remaining notes are on the crystal's structure and ground state.", "The gap of a halide in r²SCAN+rVV10 is typically 25 to 35% too narrow, by our tests."], "structure": {"cell": {"a": 15.071, "b": 6.263, "c": 6.882, "beta": 119.35}, "sites": [["Cs", "4i", 0.1096, 0, 0.3799], ["In", "4i", 0.3725, 0, 0.1551], ["Cl", "4i", 0.1563, 0, 0.9283], ["Cl", "4i", 0.3618, 0, 0.7568]], "relaxed_in": "r²SCAN+rVV10", "starting_structure": "a calculated one from the Alexandria database"}, "values": {"r²SCAN_gap_without_the_coupling_eV": 3.04, "r²SCAN_gap_with_the_coupling_eV": 3.01, "valence_top_at": "near k = (1, 0.48, −0.5)", "conduction_bottom_at": "near k = (1, 0.42, −0.5)", "valence_spin_splitting_meV": 0, "valence_spin_splitting_coefficient_α_eV_Å": 0, "conduction_spin_splitting_meV": 0, "conduction_spin_splitting_coefficient_α_eV_Å": 0}, "ground_state": {"method": "r²SCAN+rVV10", "program": "dft", "energy_above_hull_meV_per_atom": 86, "magnetic_order": "none"}, "notes_on_the_results": {"notes": ["Without the coupling, neither edge is a threefold level that lies clear of the other bands, so no split-off energy is given."]}, "run_times": {"this_property": ["r²SCAN single point, 2 runs (8 atoms): 11 s (32 k-points) and 21 s (128 k-points) on 4 vCPUs (Intel Xeon).", "r²SCAN single point with band energies, 3 runs (8 atoms, 32 k-points): from 13 s (bands at 39 k-points) to 29 s (bands at 86 k-points) on 4 vCPUs (Intel Xeon), summing to 56 s.", "r²SCAN+SOC single point with band energies (8 atoms, 32 k-points, with a search for the band edges over many further k-points): 14 s on 16 vCPUs (Intel Xeon).", "Together these used 9.6 vCPU-minutes."]}}